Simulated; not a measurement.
{"material": "amorphous Ta₂Ti₂O₉ on monolayer MoS₂", "family": "amorphous insulators on monolayer channels", "design": {"channel": "MoS2", "host": "Ta", "guest": "Ti", "share": 0.5, "nitrogen": 0}, "what": "one periodic stack of amorphous Ta₂Ti₂O₉ and monolayer MoS₂, with two interfaces", "formula": "Mo12Ta18Ti18H8O85S24", "method": "A stack is periodic, with one perfect trigonal prismatic sheet of 12 formula units between the two faces of a film of the insulator. The film was melted and quenched alone by the learned potential PET-MAD, with every mass set to 25 u, and four hydrogens on each face, which extra anions balance (two H₂O in an oxide). Restraints kept it within 21 Å, the anions apart, and each hydrogen on an anion near its face. That potential, with D3's dispersion, laid the sheet on the film and set the stack's height. Then r²SCAN+rVV10 relaxed its atoms for up to about eight steps at Γ, and r²SCAN at one other k-point lined up the sheet and the film's middle by the potentials at their atoms. The insulator's edges are medians over 6 cells of the glass alone, which PET-MAD quenched and r²SCAN relaxed. They are from PBE0 with 1/ε∞ of exact exchange, in one snapshot of PET-MAD's zero-point and 300 K vibrations. The sheet is cut from the 2H crystal, as r²SCAN+rVV10 relaxes that. Its edges are the free sheet's in HSE06, each moved as spin–orbit coupling moves r²SCAN's. The code is our DFT code, but for the crystal, the spin–orbit shifts and the glass's ε∞, which are VASP's.", "check_against_measurements": {"summary": "This method failed its check, against 20 barriers for holes by photoemission on MoS₂ and WS₂ of one or more layers. A change of insulator was 1.31 eV off (root mean square), where 0.5 was allowed and predicting no change gives 1.28. The values were 1.0 eV off, and the worst, one each of TiO₂ and ZnO, 2.5 eV. Three changes of channel on silica were 0.95 eV off, against 0.57. Six conduction edges by internal photoemission were from 0.4 eV too low to 1.4 eV too high. These figures are from before hydrogen was tethered to the anions in the melt. The channel's gap, which the barrier for electrons subtracts, is unchecked, as are the density, the permittivity and the bonds.", "properties": {}}, "caveats": ["The barriers rest on the dipoles of the film's faces, which the potential and the assumed amount of hydrogen set, and the standard errors leave that out. The potential feels no long-range field, and nothing keeps a film unpolarised. So a stack's barriers are for the film's middle, between faces whose own can differ by 2 eV. An insulator that is grown on a sheet may meet it quite differently, and its screening of the sheet's gap isn't included.", "A stack has a gap if r²SCAN gives it over 0.3 eV at its one k-point. The others are averaged in, and the mean is unsound if they are the majority.", "By our own rule, a cell is partly crystallised if its cations' strongest Bragg peak is over half a perfect crystal's. Glassy ones have 0.15 to 0.4 of it, and some lie between.", "The hybrid's gaps of these glasses can miss those of real films by about 2 eV either way. Silica's is 9.9 eV against a measured 8.9 (Afanas'ev and Stesmans, 2000).", "The quick quench leaves defects in some films, such as molecules of water, or silicon with under four anions."], "against_photoemission": "This very pair wasn't compared. In the check's TiO₂ on monolayer MoS₂, the barrier for holes is within 0.1 eV of one group's measured value. In the check's TiO₂ on multilayer MoS₂, the barrier for holes is 2.49 eV above one group's measured value. Those two groups' measurements conflict by about 2.5 eV, once the calculated change with thickness is allowed for. This design may miss by another amount.", "this_stack": {"electron_barrier_ev": 0.891, "hole_barrier_ev": 2.172, "r2scan_gap_at_one_k_point_ev": 2.047}, "mean_of_all_stacks": {"electron_barrier_ev": 0.649, "hole_barrier_ev": 2.414, "percent_with_a_gap": 100.0}, "partly_crystallised": false, "strongest_bragg_peak_of_the_cations": 0.191, "closest_pair_across_without_hydrogen": {"atoms": "S–O", "angstrom": 2.98}, "hydrogens_on_no_anion": 0, "oxygens_with_two_or_more_hydrogens": 1, "quench_ps": 14.4, "structure_from_learned_potential": {"lattice_angstrom": [[11.0, 0.0, 0.0], [-5.5, 9.526, 0.0], [0.0, 0.0, 26.469]], "sites_fractional": [["Mo", 0.1681, 0.6607, 0.0501], ["S", 0.8351, 0.3272, 0.9913], ["S", 0.8336, 0.3264, 0.1088], ["Mo", 0.3344, 0.9938, 0.0499], ["S", 0.0018, 0.6615, 0.9914], ["S", 0.0018, 0.6612, 0.1088], ["Mo", 0.1662, 0.1583, 0.0511], ["S", 0.8358, 0.8267, 0.991], ["S", 0.8354, 0.8279, 0.1085], ["Mo", 0.3352, 0.4953, 0.0511], ["S", 0.0023, 0.1608, 0.9913], ["S", 0.9996, 0.1595, 0.109], ["Mo", 0.5017, 0.8268, 0.0493], ["S", 0.169, 0.4937, 0.9921], ["S", 0.1674, 0.4942, 0.1092], ["Mo", 0.5022, 0.3266, 0.0506], ["S", 0.1678, 0.9941, 0.9916], ["S", 0.1686, 0.993, 0.1093], ["Mo", 0.6691, 0.6609, 0.05], ["S", 0.3323, 0.3263, 0.994], ["S", 0.3354, 0.3277, 0.1092], ["Mo", 0.8354, 0.9932, 0.0493], ["S", 0.5012, 0.659, 0.9913], ["S", 0.503, 0.6625, 0.109], ["Mo", 0.6675, 0.1596, 0.0497], ["S", 0.3341, 0.8271, 0.991], ["S", 0.336, 0.8281, 0.1084], ["Mo", 0.8356, 0.4941, 0.0501], ["S", 0.5008, 0.1607, 0.9913], ["S", 0.5009, 0.1592, 0.1086], ["Mo", 0.0019, 0.8276, 0.0501], ["S", 0.6687, 0.4936, 0.9916], ["S", 0.6694, 0.4944, 0.1087], ["Mo", 0.0011, 0.3265, 0.0502], ["S", 0.6688, 0.9938, 0.9905], ["S", 0.6687, 0.9927, 0.1072], ["O", 0.3399, 0.4323, 0.2882], ["O", 0.6534, 0.8261, 0.7808], ["O", 0.6493, 0.3015, 0.6743], ["Ta", 0.9018, 0.4141, 0.8428], ["Ti", 0.6916, 0.9352, 0.7246], ["Ta", 0.7526, 0.2151, 0.655], ["Ti", 0.5554, 0.1381, 0.2521], ["O", 0.6507, 0.277, 0.5228], ["O", 0.8408, 0.67, 0.2956], ["Ta", 0.2235, 0.1474, 0.7933], ["O", 0.902, 0.6038, 0.5642], ["O", 0.3361, 0.6364, 0.3529], ["O", 0.1021, 0.141, 0.6265], ["Ti", 0.3777, 0.4023, 0.4731], ["O", 0.1052, 0.0343, 0.4106], ["Ti", 0.0534, 0.0716, 0.3481], ["O", 0.3185, 0.8994, 0.3645], ["O", 0.9953, 0.9586, 0.5206], ["O", 0.6142, 0.8191, 0.5066], ["O", 0.8836, 0.7469, 0.3898], ["Ta", 0.9621, 0.8583, 0.4516], ["O", 0.3205, 0.3237, 0.5697], ["O", 0.3355, 0.7661, 0.457], ["Ti", 0.249, 0.8332, 0.5148], ["O", 0.4573, 0.3678, 0.8926], ["O", 0.3497, 0.5491, 0.5006], ["O", 0.7066, 0.0871, 0.5019], ["Ta", 0.937, 0.5999, 0.3398], ["O", 0.016, 0.5001, 0.8939], ["O", 0.6419, 0.2202, 0.4165], ["Ti", 0.0219, 0.707, 0.6765], ["O", 0.145, 0.0187, 0.3064], ["O", 0.9521, 0.5748, 0.8017], ["Ta", 0.0347, 0.7734, 0.8019], ["O", 0.1464, 0.8722, 0.4622], ["O", 0.654, 0.0847, 0.6049], ["Ti", 0.7837, 0.7639, 0.3353], ["O", 0.7091, 0.3869, 0.8547], ["O", 0.8966, 0.8085, 0.7686], ["Ti", 0.931, 0.151, 0.8203], ["Ta", 0.9959, 0.1056, 0.6856], ["Ti", 0.0325, 0.3655, 0.3709], ["O", 0.8065, 0.1988, 0.8616], ["O", 0.5631, 0.4799, 0.4877], ["Ta", 0.1143, 0.2553, 0.566], ["Ti", 0.4262, 0.5252, 0.3453], ["O", 0.4599, 0.3671, 0.6724], ["O", 0.5669, 0.823, 0.6779], ["O", 0.6702, 0.6378, 0.6692], ["O", 0.8396, 0.9759, 0.8565], ["O", 0.9284, 0.778, 0.8588], ["O", 0.6638, 0.2009, 0.3102], ["Ta", 0.5827, 0.2746, 0.3552], ["O", 0.8266, 0.9389, 0.6743], ["Ti", 0.4477, 0.7196, 0.5342], ["Ti", 0.1444, 0.4769, 0.4901], ["O", 0.7635, 0.4527, 0.362], ["Ta", 0.5744, 0.4313, 0.8367], ["O", 0.1003, 0.6321, 0.636], ["O", 0.1585, 0.142, 0.7282], ["O", 0.8669, 0.3695, 0.612], ["O", 0.8404, 0.7086, 0.4958], ["O", 0.3157, 0.2118, 0.4818], ["Ti", 0.7276, 0.5084, 0.5145], ["Ti", 0.9562, 0.8002, 0.5684], ["O", 0.6839, 0.0944, 0.7151], ["O", 0.1484, 0.4957, 0.4211], ["O", 0.1153, 0.1892, 0.8349], ["O", 0.8973, 0.2618, 0.4142], ["Ti", 0.0124, 0.5202, 0.5828], ["O", 0.376, 0.4333, 0.4069], ["O", 0.445, 0.1399, 0.5907], ["O", 0.1141, 0.7884, 0.7345], ["Ta", 0.4376, 0.3391, 0.2596], ["O", 0.0644, 0.6623, 0.3953], ["O", 0.8729, 0.9549, 0.3303], ["O", 0.5994, 0.6835, 0.3426], ["Ta", 0.6603, 0.4767, 0.6974], ["O", 0.9788, 0.8155, 0.6369], ["O", 0.2712, 0.2187, 0.2219], ["O", 0.1528, 0.3073, 0.4949], ["O", 0.9871, 0.3363, 0.802], ["O", 0.9182, 0.1337, 0.5562], ["Ta", 0.7807, 0.2774, 0.4664], ["Ta", 0.26, 0.7193, 0.3938], ["O", 0.6442, 0.0704, 0.2139], ["O", 0.1734, 0.752, 0.8569], ["O", 0.4006, 0.0276, 0.4909], ["O", 0.9591, 0.3881, 0.5085], ["O", 0.1248, 0.4169, 0.585], ["O", 0.373, 0.9466, 0.2495], ["O", 0.6269, 0.4554, 0.5828], ["O", 0.089, 0.2519, 0.3439], ["Ta", 0.7828, 0.8046, 0.8246], ["Ti", 0.2946, 0.0768, 0.4424], ["Ti", 0.6536, 0.7662, 0.6329], ["O", 0.857, 0.5561, 0.695], ["Ta", 0.4602, 0.315, 0.6054], ["Ta", 0.807, 0.9644, 0.5184], ["O", 0.1114, 0.7521, 0.2997], ["O", 0.5434, 0.5082, 0.2208], ["O", 0.6384, 0.4827, 0.7659], ["Ti", 0.2469, 0.928, 0.3047], ["O", 0.4111, 0.2805, 0.799], ["O", 0.1454, 0.8594, 0.5598], ["O", 0.5017, 0.6739, 0.5916], ["O", 0.64, 0.6236, 0.8497], ["O", 0.4044, 0.1745, 0.3923], ["O", 0.4205, 0.8729, 0.5534], ["O", 0.5638, 0.2859, 0.2206], ["O", 0.8482, 0.9488, 0.4494], ["O", 0.94, 0.2344, 0.674], ["O", 0.8054, 0.4643, 0.4639], ["O", 0.1929, 0.9742, 0.8129], ["O", 0.9905, 0.4622, 0.3242], ["O", 0.8974, 0.0734, 0.7582], ["O", 0.5314, 0.4095, 0.3271], ["O", 0.4236, 0.1612, 0.2973], ["Ta", 0.5442, 0.084, 0.544], ["O", 0.1701, 0.6361, 0.53], ["O", 0.789, 0.8431, 0.5775], ["H", 0.6212, 0.5136, 0.2024], ["H", 0.3716, 0.867, 0.2338], ["H", 0.6974, 0.0267, 0.2042], ["H", 0.1851, 0.2187, 0.228], ["H", 0.7409, 0.1388, 0.8868], ["H", 0.2216, 0.8286, 0.8803], ["H", 0.1247, 0.6614, 0.8765], ["H", 0.3884, 0.3416, 0.9191]]}, "structure_after_r2scan": {"lattice_angstrom": [[11.0, 0.0, 0.0], [-5.5, 9.526, 0.0], [0.0, 0.0, 26.469]], "sites_fractional": [["Mo", 0.1262, 0.6206, 0.0478], ["S", 0.7938, 0.2876, 0.989], ["S", 0.793, 0.2873, 0.1071], ["Mo", 0.2934, 0.9546, 0.0479], ["S", 0.9599, 0.6217, 0.989], ["S", 0.9603, 0.621, 0.1071], ["Mo", 0.1261, 0.1205, 0.0487], ["S", 0.7933, 0.7871, 0.9887], ["S", 0.7931, 0.7875, 0.1069], ["Mo", 0.2934, 0.4545, 0.0487], ["S", 0.9609, 0.1214, 0.989], ["S", 0.9587, 0.1201, 0.1072], ["Mo", 0.46, 0.7872, 0.0472], ["S", 0.1276, 0.4536, 0.9895], ["S", 0.1263, 0.4546, 0.1073], ["Mo", 0.4601, 0.2873, 0.0484], ["S", 0.1263, 0.9547, 0.9891], ["S", 0.1268, 0.9536, 0.1072], ["Mo", 0.6267, 0.6209, 0.0479], ["S", 0.2916, 0.2866, 0.9903], ["S", 0.2939, 0.2879, 0.1076], ["Mo", 0.7934, 0.954, 0.0475], ["S", 0.4594, 0.6195, 0.9888], ["S", 0.4609, 0.6223, 0.107], ["Mo", 0.6265, 0.1208, 0.048], ["S", 0.2923, 0.7874, 0.9885], ["S", 0.2939, 0.7876, 0.1065], ["Mo", 0.7942, 0.4544, 0.048], ["S", 0.4599, 0.1215, 0.9889], ["S", 0.46, 0.1202, 0.1072], ["Mo", 0.9599, 0.7875, 0.048], ["S", 0.6275, 0.454, 0.9895], ["S", 0.6278, 0.4546, 0.1067], ["Mo", 0.9601, 0.2875, 0.0482], ["S", 0.6271, 0.9548, 0.9884], ["S", 0.6262, 0.953, 0.1062], ["O", 0.3588, 0.452, 0.2885], ["O", 0.6613, 0.8382, 0.7807], ["O", 0.6568, 0.3112, 0.6737], ["Ta", 0.9028, 0.4195, 0.8437], ["Ti", 0.7037, 0.9482, 0.725], ["Ta", 0.7636, 0.2267, 0.6561], ["Ti", 0.578, 0.1544, 0.2537], ["O", 0.6655, 0.2885, 0.5239], ["O", 0.8606, 0.6886, 0.2958], ["Ta", 0.2318, 0.155, 0.793], ["O", 0.915, 0.6148, 0.5641], ["O", 0.3539, 0.6579, 0.3536], ["O", 0.1103, 0.1506, 0.6255], ["Ti", 0.3867, 0.4102, 0.473], ["O", 0.1198, 0.0407, 0.41], ["Ti", 0.0708, 0.0883, 0.349], ["O", 0.3326, 0.9235, 0.3704], ["O", 0.0072, 0.9672, 0.5213], ["O", 0.6271, 0.8293, 0.5058], ["O", 0.8944, 0.7567, 0.3904], ["Ta", 0.9763, 0.8687, 0.4521], ["O", 0.3341, 0.3375, 0.5691], ["O", 0.3462, 0.776, 0.4583], ["Ti", 0.2617, 0.8451, 0.5163], ["O", 0.4533, 0.3841, 0.8927], ["O", 0.3616, 0.56, 0.5011], ["O", 0.7176, 0.0973, 0.502], ["Ta", 0.954, 0.6178, 0.3408], ["O", 0.0232, 0.5073, 0.8928], ["O", 0.6569, 0.2311, 0.4168], ["Ti", 0.0295, 0.7139, 0.6773], ["O", 0.1679, 0.0451, 0.3057], ["O", 0.9491, 0.58, 0.8027], ["Ta", 0.0394, 0.7796, 0.8027], ["O", 0.158, 0.8815, 0.4643], ["O", 0.6669, 0.0959, 0.6059], ["Ti", 0.7999, 0.7799, 0.3355], ["O", 0.7108, 0.3937, 0.858], ["O", 0.9007, 0.8143, 0.7691], ["Ti", 0.9409, 0.1626, 0.8203], ["Ta", 0.0079, 0.1175, 0.6855], ["Ti", 0.0469, 0.3804, 0.3709], ["O", 0.8138, 0.2062, 0.8626], ["O", 0.572, 0.4852, 0.4879], ["Ta", 0.1273, 0.267, 0.5652], ["Ti", 0.4407, 0.5419, 0.3458], ["O", 0.4687, 0.3782, 0.6721], ["O", 0.5799, 0.8384, 0.677], ["O", 0.6795, 0.6491, 0.6709], ["O", 0.8475, 0.988, 0.8566], ["O", 0.9354, 0.7908, 0.8594], ["O", 0.6849, 0.2163, 0.3123], ["Ta", 0.6009, 0.2903, 0.3557], ["O", 0.8384, 0.95, 0.6745], ["Ti", 0.4614, 0.7306, 0.5344], ["Ti", 0.158, 0.4916, 0.4894], ["O", 0.7799, 0.4688, 0.3624], ["Ta", 0.5802, 0.4414, 0.838], ["O", 0.1111, 0.6409, 0.6372], ["O", 0.1698, 0.1522, 0.7273], ["O", 0.8773, 0.3794, 0.6121], ["O", 0.8503, 0.719, 0.4961], ["O", 0.3201, 0.2177, 0.482], ["Ti", 0.7392, 0.5199, 0.5146], ["Ti", 0.9689, 0.8111, 0.5696], ["O", 0.6946, 0.107, 0.7164], ["O", 0.1629, 0.5121, 0.4204], ["O", 0.127, 0.2039, 0.8339], ["O", 0.9133, 0.2756, 0.4147], ["Ti", 0.0244, 0.5306, 0.5836], ["O", 0.3863, 0.4466, 0.4073], ["O", 0.4577, 0.1522, 0.5903], ["O", 0.1195, 0.7932, 0.7355], ["Ta", 0.454, 0.3545, 0.2604], ["O", 0.0774, 0.6779, 0.3974], ["O", 0.8912, 0.9714, 0.3307], ["O", 0.6153, 0.6996, 0.3417], ["Ta", 0.6668, 0.4861, 0.6985], ["O", 0.9867, 0.8246, 0.6384], ["O", 0.2883, 0.2226, 0.2261], ["O", 0.1648, 0.3211, 0.494], ["O", 0.9856, 0.3429, 0.8005], ["O", 0.9314, 0.1463, 0.5545], ["Ta", 0.7946, 0.2892, 0.4668], ["Ta", 0.2735, 0.736, 0.3945], ["O", 0.6658, 0.0849, 0.2156], ["O", 0.1744, 0.7539, 0.8567], ["O", 0.4131, 0.0388, 0.4919], ["O", 0.9729, 0.4006, 0.5086], ["O", 0.1367, 0.4269, 0.5856], ["O", 0.3922, 0.9633, 0.2528], ["O", 0.6399, 0.4686, 0.5835], ["O", 0.1097, 0.2698, 0.3457], ["Ta", 0.7901, 0.8155, 0.8253], ["Ti", 0.3103, 0.0882, 0.4417], ["Ti", 0.6671, 0.7794, 0.6338], ["O", 0.8637, 0.5631, 0.6953], ["Ta", 0.4727, 0.3272, 0.6053], ["Ta", 0.8192, 0.975, 0.5181], ["O", 0.1341, 0.7757, 0.3037], ["O", 0.5539, 0.5166, 0.2183], ["O", 0.6416, 0.4893, 0.767], ["Ti", 0.2699, 0.9522, 0.3082], ["O", 0.4189, 0.2842, 0.8013], ["O", 0.1587, 0.8709, 0.5621], ["O", 0.5166, 0.6852, 0.5913], ["O", 0.6466, 0.6343, 0.8497], ["O", 0.4231, 0.1984, 0.3944], ["O", 0.4345, 0.8836, 0.554], ["O", 0.5875, 0.3034, 0.2239], ["O", 0.865, 0.9626, 0.4497], ["O", 0.9516, 0.2469, 0.6755], ["O", 0.8174, 0.475, 0.464], ["O", 0.1963, 0.9804, 0.8127], ["O", 0.0108, 0.4831, 0.3246], ["O", 0.9078, 0.0818, 0.7584], ["O", 0.5457, 0.4242, 0.3275], ["O", 0.4438, 0.1764, 0.2997], ["Ta", 0.5581, 0.0958, 0.5447], ["O", 0.1809, 0.6476, 0.531], ["O", 0.8012, 0.8549, 0.5776], ["H", 0.6321, 0.522, 0.1998], ["H", 0.3835, 0.8818, 0.2359], ["H", 0.6961, 0.0188, 0.2084], ["H", 0.2082, 0.1519, 0.2447], ["H", 0.7551, 0.1452, 0.8892], ["H", 0.226, 0.829, 0.8805], ["H", 0.1252, 0.6609, 0.8757], ["H", 0.354, 0.3448, 0.8986]]}, "definitions": "The barrier for holes is the channel's valence edge less the insulator's, and that for electrons is the insulator's conduction edge less the channel's. By our own rule, the glass's valence edge passes over one filled level for every 20 anions, which in oxides usually puts it 0.2 to 0.7 eV under the highest, and with nitrogen can put it further. Its conduction edge passes over up to as many empty levels that are spread over fewer than ten atoms.", "run_times": ["r²SCAN and HSE06 on the channel in our DFT code, 2 runs (3 to 12 atoms): 8 to 30 s each on 16 vCPUs (AMD EPYC, Intel Xeon).", "melt, quench and vibrations of the glass with PET-MAD, 6 runs (104 atoms): 1,567 to 2,513 s each on 4 vCPUs (AMD EPYC).", "r²SCAN relaxation of the glass in our DFT code, 6 runs (104 atoms): 155 to 322 s each on 16 vCPUs (AMD EPYC, Intel Xeon).", "levels of the glass in our DFT code, once with HSE06 and twice with dielectric-dependent PBE0, 6 runs (104 atoms): 269 to 443 s each on 16 vCPUs (AMD EPYC, Intel Xeon).", "melt and quench of the film with PET-MAD, 16 runs (129 atoms): 1,943 to 2,705 s each on 4 vCPUs (AMD EPYC).", "relaxation of the sheet on the film with PET-MAD and D3, 16 runs (165 atoms): 451 to 727 s each on 4 vCPUs (AMD EPYC).", "r²SCAN+rVV10 relaxation of the stack in our DFT code, 16 runs (165 atoms): 68 to 344 s each on 16 vCPUs (AMD EPYC, Intel Xeon)."]}